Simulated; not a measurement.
{"formula": "PdRh2Te4", "space_group": "C2/m", "property": "orbital make-up of the electronic states", "method": {"name": "r²SCAN, with Löwdin's projections of the states", "program": "our DFT code", "known_error": "In our tests on 61 crystals, our DFT code and VASP agreed within 0.05 eV on a centre and 1 point on a share nine times in ten, but another choice of orbitals often changes a share by 10 to 60% of itself, and typically moves a centre by 0.1 eV, or by 0.3 for an early metal's d and 0.7 for a metal's p."}, "notes": ["Our DFT code projects the states on free atoms' orbitals, made orthogonal by Löwdin's method, and our own script averages over energy, so counts and shares are approximate.", "A shell's centre is the mean energy of the middle 80% of its filled states, over all its element's atoms, and its marks are the means around their 10% and 90% points. Its count includes its share of the bonds, so a formally empty shell has one too.", "Energies are from the Fermi level, and states are counted down to −12 eV, or −17 for Te 5s and Te 5p. A shell may have gaps between its marks, so its centre is a mean and needn't be a level. Weight in a distant band can pull a mark far out, and the centre too.", "Densities of states are of both spins, and are converged to about 5%, except beside narrow peaks and in dips. Those at the Fermi level are averaged over about 0.1 eV, so beside a steep edge they take in its tail.", "The rest of the states lies in shells that aren't named, such as most elements' outer s, or in no orbital, as between the atoms. Most metals' empty p shells aren't projected on, so their neighbours' counts and shares take in part of that weight.", "These states are calculated without spin–orbit coupling, which would split Te 5p."], "values": {"filled_shells": {"Pd 4d": {"electrons_per_atom": 9.3, "centre_eV": -3.21, "lower_mark_eV": -5.1, "upper_mark_eV": -1.3}, "Rh 4d": {"electrons_per_atom": 8.4, "centre_eV": -2.72, "lower_mark_eV": -5.0, "upper_mark_eV": -1.0}, "Te 5s": {"electrons_per_atom": 1.8, "centre_eV": -11.95, "lower_mark_eV": -12.9, "upper_mark_eV": -7.5}, "Te 5p": {"electrons_per_atom": 4.1, "centre_eV": -3.77, "lower_mark_eV": -5.9, "upper_mark_eV": -0.8}}, "states_at_the_fermi_level_per_eV_per_atom": 0.46, "mean_states_per_eV_per_atom_in_ranges_from_the_fermi_level": {"−1.5 to 0 eV": 0.71, "−0.3 to 0 eV": 0.51, "0 to 0.3 eV": 0.41, "0 to 1.5 eV": 0.46}, "shares_at_the_fermi_level_percent": {"Te 5p": 52, "Rh 4d": 24, "Pd 4d": 15, "Te 5s": 5, "the rest": 3}, "states_at_the_fermi_level_per_eV_per_atom_of_its_element": {"Pd 4d": 0.5, "Rh 4d": 0.38, "Te 5s": 0.039, "Te 5p": 0.42}}, "structure": {"cell": {"a": 13.266, "b": 4.054, "c": 6.912, "beta": 119.99}, "sites": [["Pd", "2a", 0, 0, 0], ["Rh", "4i", 0.2588, 0, 0.2719], ["Te", "4i", 0.1279, 0, 0.4655], ["Te", "4i", 0.3613, 0, 0.0205]], "relaxed_in": "r²SCAN", "starting_structure": "a calculated one from the Alexandria database"}, "ground_state": {"method": "r²SCAN", "program": "our DFT code", "energy_above_hull_meV_per_atom": 19, "magnetic_order": "none"}, "notes_on_the_results": {"notes": ["Within 1.5 eV of the Fermi level the density of states, per eV and atom and averaged over about 0.1 eV, is highest (0.94) at −1.35 eV. Within 1.5 eV of the Fermi level it is lowest (0.33) at +0.40 eV."]}, "run_times": {"this_property": ["Our DFT code, r²SCAN single point with density of states (7 atoms, 486 k-points, 3,179-point k-mesh for the density of states): 40 s on 16 vCPUs (AMD EPYC)."]}}